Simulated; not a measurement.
{"formula": "Sr2CuAuP2", "space_group": "P-6m2", "property": "electric field gradients and quadrupole couplings", "method": {"name": "r²SCAN", "program": "dft", "known_error": "These runs use's own PAW data, which differ from the ground state's."}, "notes": ["The gradients are for atoms at rest. Vzz is the tensor's principal value of largest size. A coupling is the size of eQVzz/h, for the isotope's tabulated quadrupole moment Q (Stone, IAEA, INDC(NDS)-0833, 2021). A site's number counts its element's sites in the structure's order.", "Spin–orbit coupling is left out, which can move the gradients at and beside Au. In our tests it moved some heavy elements' by next to nothing, and Bi's in Bi₂Se₃ by over half."], "caution": "Some of these results are doubtful; see the notes after them.", "values": {"sites": {"Sr": {"Vzz_1e21_V_per_m2": -1.86, "asymmetry": 0.0, "isotope": "87Sr", "quadrupole_coupling_size_MHz": 13.7, "highest_NQR_line_MHz": 2.28}, "Cu": {"Vzz_1e21_V_per_m2": 10.5, "asymmetry": 0.0, "isotope": "63Cu", "quadrupole_coupling_size_MHz": 56.0, "highest_NQR_line_MHz": 28.0}, "Au": {"Vzz_1e21_V_per_m2": 61.4, "asymmetry": 0.0, "Vzz_axis": "along c", "isotope": "197Au", "quadrupole_coupling_size_MHz": 812, "highest_NQR_line_MHz": 406}, "P1": {"Vzz_1e21_V_per_m2": -4.9, "asymmetry": 0.0}, "P2": {"Vzz_1e21_V_per_m2": -3.05, "asymmetry": 0.0}}}, "structure": {"cell": {"a": 4.235, "c": 8.511}, "sites": [["Sr", "2g", 0, 0, 0.2459], ["Cu", "1c", "1/3", "2/3", 0], ["Au", "1f", "2/3", "1/3", 0.5], ["P", "1d", "1/3", "2/3", 0.5], ["P", "1e", "2/3", "1/3", 0]], "relaxed_in": "r²SCAN", "starting_structure": "a calculated one from the Open Quantum Materials Database"}, "ground_state": {"method": "r²SCAN", "program": "dft", "energy_above_hull_meV_per_atom": 21, "magnetic_order": "none"}, "notes_on_the_results": {"notes": ["By Löwdin's projections in the DFT code, Au's d orbitals hold 9.59 electrons, and dxy + dx²−y² − (dxz + dyz)/2 − dz² is −0.04, with z along the axis of Vzz. These counts move charge from anions to cations, so they compare only between sites with like neighbours, and to about 0.03 electron. A positive imbalance makes Vzz more positive, but uneven p orbitals, which aren't counted, often outweigh it.", "The gradient at Au is less sure than the known error says. Those of linear gold(I) were 11 to 38% too small, and those of square-planar gold(III) up to 1.9 mm/s off, most of all where the measured one is near zero.", "At Sr, Cu, P1 and P2, a coarser mesh of k-points may change the gradient by up to a quarter, or by 0.04 × 10²¹ V/m² where it is small."]}, "run_times": {"this_property": ["r²SCAN single point with electric field gradients (6 atoms, 3,610 k-points): 2.1 min on 4 vCPUs (Intel Xeon).", "r²SCAN single point with electric field gradients on a coarser k-mesh as a check (6 atoms, 1,800 k-points): 62 s on 4 vCPUs (Intel Xeon).", "r²SCAN single point (6 atoms, 864 k-points): 21 s on 4 vCPUs (AMD EPYC).", "Together these used 14 vCPU-minutes."]}}